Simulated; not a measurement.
{"formula": "Ca3Gd4O9", "space_group": "R3", "property": "vacancy", "of": {"defect": "Ca vacancy", "charge": 0}, "method": {"name": "r²SCAN supercell, relaxed in a fixed cell", "program": "dft", "known_error": "In 25 pure metals the vacancy's energy was 0.3 eV from the measured one on average and up to 1.1 eV off, and five vacancies other than O's in compounds with a gap were 0.2 to 1.1 eV too low; no alloy or metallic compound was checked, and of magnetic compounds only two oxides, whose O vacancies were 0.3 and 0.9 eV too high."}, "notes": ["Only the neutral defect was calculated, though in a crystal with a gap a charged one may cost less.", "An element's sites are numbered in the order in which the structure lists them.", "The remaining notes are on the crystal's structure and ground state.", "The gap in r²SCAN is typically 20 to 30% too narrow, by our tests.", "r²SCAN can choose the wrong magnetic order, or give one to a crystal that really has none."], "caution": "The crystal's structure or ground state is in some doubt; see the notes after the results.", "structure": {"cell": {"a": 5.839, "c": 25.449}, "sites": [["Ca", "3a", 0, 0, 0], ["Ca", "3a", 0, 0, 0.1812], ["Ca", "3a", 0, 0, 0.5652], ["Gd", "3a", 0, 0, 0.3083], ["Gd", "3a", 0, 0, 0.4352], ["Gd", "3a", 0, 0, 0.7425], ["Gd", "3a", 0, 0, 0.8732], ["O", "9b", 0.023, 0.6506, 0.0372], ["O", "9b", 0.0411, 0.3372, 0.9236], ["O", "9b", 0.0436, 0.7079, 0.485]], "relaxed_in": "r²SCAN", "starting_structure": "a guess, made by putting other elements into a known structure and scaling its cell"}, "values": {"formation_energy_with_its_atom_put_in_its_element_eV": null, "element_as": null, "change_of_net_moment_muB": null}, "ground_state": {"method": "r²SCAN", "program": "dft", "energy_above_hull_meV_per_atom": 143, "magnetic_order": "antiferromagnetic", "kind_of_order_is_decided_in_this_method": false}, "notes_on_the_results": {"notes": ["Its energy isn't settled. Of the 66 atoms over 5.1 Å away, it moves 3 by more than the 0.5 Å that is allowed. The largest such move is O's 1.79 Å, so the supercell may be too small for it, or the crystal unstable. The crystal itself has a lower form, into which the defect lets it relax. With the atom put back, the supercell of 96 atoms relaxes to 2 meV per atom under the crystal, or 0.20 eV in all. There Ca has moved furthest, by 1.50 Å, and to within 0.1 Å the space group is P1. In a supercell of 96 atoms that repeats every 10.1 Å, the calculation gave 7.59 eV for the vacancy on Ca2, against fcc Ca (space group Fm-3m). The vacancy is set against the supercell relaxed without it, which lies 0.20 eV under the undistorted crystal. A lone vacancy's energy in this crystal may be very different, so nothing here counts as a value. A learned potential (PET-OMat) gave DFT its first guess. 12 further starting structures for DFT had a new bond between two of the vacancy's anions. One of those gave the lowest form. Its lead over the other forms may include the crystal's own gain.", "The remaining notes are on the crystal's structure and ground state.", "The crystal's relaxation moved far from the starting structure.", "The magnetic order is undecided, since the lowest states are too close to rank with confidence.", "The gap depends on the order: in r²SCAN and on the same k-points, another state, with a net moment of 14.0 μB per formula unit, has a gap that is 0.17 eV narrower."]}, "run_times": {"this_property": ["The learned potential PET-OMat, relaxations of a supercell with a vacancy (95 atoms, 3 defect positions): 1.8 min on 16 vCPUs (Intel Xeon).", "r²SCAN relaxation in a fixed cell, 21 runs (4 k-points, spin-polarised): from 56 s (95 atoms, 7 steps) to 10 min (95 atoms, 20 steps) on 16 vCPUs, summing to 1.7 h.", "r²SCAN single point, 13 runs (spin-polarised): from 24 s (32 atoms, 36 k-points) to 5.0 min (95 atoms, 4 k-points) on 16 vCPUs, summing to 30 min.", "r²SCAN single point (32 atoms, 12 k-points, spin-polarised): 69 s on 4 vCPUs (Intel Xeon).", "Together these used 35 vCPU-hours.", "Its runs, timed or not, include those on the perfect crystal, but not any shared ones behind its element's energy."]}}